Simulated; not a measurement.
{"formula": "Ba3CuAu2", "space_group": "Pnma", "property": "relaxed structure and formation energy", "method": {"name": "r²SCAN", "program": "dft", "known_error": "On alloys and other crystals with few anions or none in our tests, it missed measured formation enthalpies by 0.05 eV per atom and volumes by 1.5% on average. Its competing phases and elements may have used any of our builds. Put on one zero, their energies agreed within 0.13 meV per atom in nine of ten, but about one magnetic run in fifty ended in another state."}, "notes": ["A learned potential took the relaxation's first steps, and DFT finished it. No distortion of lower symmetry was looked for, except any that an order of spins or orbitals brings, so the crystal may be unstable against one.", "The values with spin–orbit coupling rest on a further run, with no atom moved. All the others leave it out.", "The hull is built from a list of measured and predicted phases of these elements, in the same method. Most of those were relaxed by a learned potential and then loosely by DFT, which in a few left the potential's cell as it was.", "In our tests the cohesive energies of 22 transition metals missed by 0.4 eV per atom on average, and a compound carries its elements' errors in proportion.", "The states at the Fermi level are averaged over about 0.1 eV.", "A label such as Ba1 counts that element's sites, in the structure's order.", "The formation energy is relative to bcc Ba, fcc Cu and fcc Au.", "Our list of phases has no other structure of this formula, so none was compared."], "structure": {"cell": {"a": 13.121, "b": 4.604, "c": 13.304}, "sites": [["Ba", "4c", 0.0603, 0.25, 0.1266], ["Ba", "4c", 0.2113, 0.25, 0.8078], ["Ba", "4c", 0.3813, 0.25, 0.0602], ["Cu", "4c", 0.1251, 0.25, 0.3726], ["Au", "4c", 0.3008, 0.25, 0.4877], ["Au", "4c", 0.467, 0.25, 0.8179]], "relaxed_in": "r²SCAN", "before_relaxation": {"source": "a calculated one from the Alexandria database", "space_group": "Pnma", "cell": {"a": 13.277, "b": 4.654, "c": 13.457}, "sites": [["Ba", "4c", 0.0592, 0.25, 0.1272], ["Ba", "4c", 0.2115, 0.25, 0.8073], ["Ba", "4c", 0.3809, 0.25, 0.0588], ["Cu", "4c", 0.1247, 0.25, 0.373], ["Au", "4c", 0.3026, 0.25, 0.488], ["Au", "4c", 0.4693, 0.25, 0.8173]]}}, "values": {"formation_energy_eV_per_atom": -0.527, "energy_above_hull_meV_per_atom": 21, "cohesive_energy_eV_per_atom": 3.34, "band_gap_eV": 0.0, "states_at_fermi_level_per_eV_per_atom": 0.7, "unenhanced_sommerfeld_coefficient_mJ_per_K2_per_mol_of_atoms": 1.64, "density_g_per_cm3": 7.19, "volume_Å3_per_atom": 33.48, "magnetic_order": "none", "formation_energy_with_spin_orbit_eV_per_atom": -0.529, "band_gap_with_spin_orbit_eV": 0.0, "states_at_fermi_level_with_spin_orbit_per_eV_per_atom": 0.68, "dimensions_of_bonding": 3, "is_polar": false, "nearest_neighbours_Å": {"Cu–Au": 2.7, "Ba–Cu": 3.26}, "neighbours": {"Ba1": "1 Cu at 3.38 Å, 5 Au (2 at 3.45, 2 at 3.47 and 1 at 3.73 Å) and 9 Ba at 4.30 to 4.60 Å", "Ba2": "2 Cu at 3.26 Å, 4 Au (2 at 3.32, 1 at 3.36 and 1 at 3.62 Å) and 5 Ba (1 at 4.03, 2 at 4.20 and 2 at 4.33 Å)", "Ba3": "3 Cu (1 at 3.32 and 2 at 3.40 Å), 5 Au (1 at 3.41, 2 at 3.45 and 2 at 3.46 Å) and 6 Ba at 4.03 to 4.30 Å", "Cu": "3 Au (2 at 2.70 and 1 at 2.77 Å) and 6 Ba at 3.26 to 3.40 Å", "Au1": "1 Cu at 2.77 Å and 7 Ba at 3.32 to 3.73 Å", "Au2": "2 Cu at 2.70 Å (117° apart) and 7 Ba at 3.36 to 3.62 Å"}, "lowest_mixture_of_other_formulas": [{"formula": "Ba3Au2", "space_group": "R-3", "share_of_atoms": 0.769, "formation_energy_eV_per_atom": -0.657, "structure_is_from": "the Materials Project"}, {"formula": "BaCu13", "space_group": "Fm-3c", "share_of_atoms": 0.179, "formation_energy_eV_per_atom": -0.011, "structure_is_from": "the Materials Project"}, {"formula": "BaAu", "space_group": "Pnma", "share_of_atoms": 0.051, "formation_energy_eV_per_atom": -0.789, "structure_is_from": "the Materials Project"}], "energy_above_that_mixture_meV_per_atom": 21}, "notes_on_the_results": {"notes": ["The relaxed crystal is itself among the listed phases, one from Alexandria.", "No lower state came from starting with parallel or opposed spins."]}, "run_times": {"relaxation_and_ground_state": ["The learned potential PET-MAD, first guess at the structure, which DFT may not use (24 atoms): 13 s on 4 vCPUs (AMD EPYC).", "r²SCAN single point, 2 runs (24 atoms): 52 s (40 k-points, light settings) and 99 s (12 k-points, spin-polarised) on 4 vCPUs (Intel Xeon).", "r²SCAN single point, 13 runs: from 7 s (24 atoms, 48 k-points, light settings) to 2.4 min (48 atoms, 24 k-points, spin-polarised, light settings) on 16 vCPUs, summing to 11 min.", "r²SCAN relaxation (24 atoms, 48 k-points, 5 steps): 39 s on 16 vCPUs (Intel Xeon).", "r²SCAN single point with band energies (24 atoms, 81 k-points, bands at 87 k-points): 59 s on 16 vCPUs (Intel Xeon).", "r²SCAN single point with density of states (24 atoms, 32 k-points, 256-point k-mesh for the density of states): 74 s on 16 vCPUs (Intel Xeon).", "r²SCAN+SOC single point with density of states (24 atoms, 32 k-points, 256-point k-mesh for the density of states): 3.6 min on 16 vCPUs (Intel Xeon).", "Together these used 4.8 vCPU-hours."]}}